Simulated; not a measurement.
{"formula": "Li3Tb2DyS6", "space_group": "C2/m", "property": "band gap", "method": {"name": "HSE06, without phonons or spin–orbit coupling", "program": "our DFT code", "known_error": "In our tests on six semiconductors with 4f electrons in the core, HSE06's gap was narrower than the measured one, mostly an edge of absorption, by 0.35 eV on average and by up to 0.6."}, "notes": ["HSE06's band edges were sought on its k-mesh, at points where the ground state's bands lie at or near their edges, and where its own levels pointed to a narrower gap. So a place that symmetry doesn't fix is usually taken from those bands, and is only rough.", "Real 4f levels can lie within the gap, and absorb light below it.", "Coordinates of k are in the reciprocal axes of the conventional cell.", "The remaining notes are on the crystal's structure and ground state.", "Tb and Dy are calculated as trivalent, with their 4f electrons held in the core, so those moments and levels are left out. Their PAW files are pslibrary's, regenerated with an added f projector that was set by agreement with VASP."], "values": {"band_gap_eV": 2.81, "gap_type": "indirect", "valence_top_at": "near k = (0, 0.25, 0)", "conduction_bottom_at": "zone-boundary point k = (0.5, 0.5, −0.5)", "least_direct_gap_eV": 3.34, "least_direct_gap_at": "zone-boundary point k = (0.5, 0.5, −0.5)"}, "structure": {"cell": {"a": 6.785, "b": 11.753, "c": 6.576, "beta": 110.11}, "sites": [["Li", "2a", 0, 0, 0], ["Li", "4g", 0, 0.3337, 0], ["Tb", "4h", 0, 0.1667, 0.5], ["Dy", "2d", 0, 0.5, 0.5], ["S", "4i", 0.2513, 0, 0.75], ["S", "8j", 0.2494, 0.334, 0.7502]], "relaxed_in": "r²SCAN", "starting_structure": "a calculated one from the Alexandria database"}, "ground_state": {"method": "r²SCAN", "program": "our DFT code", "energy_above_hull_meV_per_atom": 0, "band_gap_eV": 2.3, "magnetic_order_without_4f_moments": "none"}, "run_times": {"this_property": ["Our DFT code, HSE06 single point with band energies (12 atoms, 36 k-points, bands at 3 k-points): 89 s on 16 vCPUs (Intel Xeon)."]}}